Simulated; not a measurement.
{"step": "AlClI* → AlCl* + I*", "face": "Al₃Ti(110)", "about": "Part of a network of reactions for the thermal atomic layer deposition of Al3Ti on itself. The slab was cut from the crystal at rev-vdW-DF2's lattice (a = 3.833, c = 8.610 Å), and is 8.1 Å thick, with its lowest 57% of atoms held and Al outermost. In rev-vdW-DF2 it had the lowest surface energy of 23 endings of 9 low-index faces that aren't polar, each in its smallest cell, at chemical potentials midway between those of the film's equilibria with its two neighbouring solids. In rev-vdW-DF2's tests of this slab with Cl, CO and an adatom, a finer k-mesh than the energies' moved an energy of adsorption by up to 0.03 eV (1.9%), a wider cell (where the site was the same) by 0.007 eV (0.5%), and more held layers by 0.07 eV (4.5%), where the percentages are of those energies' mean size.", "method": "Plane-wave PAW DFT in our DFT code. rev-vdW-DF2 made the structures and vibrations, from starts that learned potentials proposed, and r²SCAN+rVV10, optB88-vdW and RPBE are single points on those structures. optB88-vdW is close kin to rev-vdW-DF2, so their agreement shows little, and RPBE has no dispersion, so it binds large fragments too weakly. A star marks what is adsorbed. Each fragment is alone in its cell on a clean face, where a film that grows is crowded and rough. Energies are electronic, with no zero-point energy unless they say so. The slab is Al66Ti18, with its lowest 48 atoms held, in a cell of 1.40 nm² by 25 Å, with a dipole correction. Its k-mesh is 2×2 shifted for structures and 3×3 shifted for energies, which are extrapolated from a Gaussian smearing of 0.2 eV. Each energy had a search for lower electronic states. rev-vdW-DF2's also tested for a magnet, and the other methods have spin only where it found one. Wavenumbers are with the slab held still, so by the reduced mass the stretch of a bond to one of its atoms is too low, by up to about half where that atom is much the lighter. Reactants and products are each at their lowest found, and apart, from runs that aren't among those timed here. Atoms count as bonded within 1.22 times the sum of their covalent radii plus 0.1 Å, and hollows of different stacking aren't told apart.", "search": "The learned potential PET-MAD began 18 scans and 40 guesses with the bonds half made, and refined the lowest, which it also tried at 24 other places. Another learned potential climbed from 32 copies of the lowest tops. DFT tried 2 of the lowest paths, and a lower one may exist. Moves between sites and conformers are taken to be faster than the step. One calculator jumped between all these structures, which is the likely cause of any warning on its trajectory's energy.", "known_errors": ["Against 15 barriers of small molecules on Ru, Rh, Ir and NiAl, derived from measurements (three are those of functionals that match molecular beams, one of them RPBE), the mean absolute error was 0.41 eV (46% of the mean size) in rev-vdW-DF2, 0.50 (55%) in r²SCAN+rVV10, 0.35 (39%) in optB88-vdW and 0.16 (18%) in RPBE. On average rev-vdW-DF2 put the 7 from the gas 0.56 eV (77%) too low, the 5 splittings on the surface 0.29 eV (31%) too low and the 3 recombinations 0.28 eV (22%) too high. In rev-vdW-DF2, 29 differences between them of over 0.2 eV (0.87 on average) were 58% off, and 86% had the right sign. So rev-vdW-DF2 missed our pass mark (0.2 eV and 25%, with differences under 50% off and 85% right in sign). RPBE met it. Trends between faces are barely tested. No measured case had a halogen, a precursor or a large ligand, or was on Mo or a silicide.", "In all 26 whole reactions that were checked against tabulated enthalpies (of metal halides, carbonyls and RuO₄), all four methods put the way from the gaseous precursor to the film too far uphill, by a mean 1.6 to 1.9 eV a molecule (47% to 57% of the mean size). Their spread doesn't show this error, and how it's shared among the steps is unknown.", "A random 162 steps were searched again on PET-MAD alone, about three times as hard and from another seed. In rev-vdW-DF2 its top was over 0.1 eV lower (about 14% of a typical barrier) in 24, and that much higher in 11. Only 10 of the lower ones were converged saddles that lead to the products, and those were at most 0.5 eV lower.", "As a test of the program alone, VASP made r²SCAN+rVV10 single points on the same structures for 1099 steps of smaller fragments without spin. Its barriers differed from our DFT code's by a mean 0.004 eV (0.6% of their mean size), and by at most 0.03."], "outcome": "The top is a saddle that was converged on DFT's forces, with a negative curvature along its mode. DFT relaxations from its two sides gave the structures before and after it. Those could stop at 0.05 eV/Å, so either may be a shelf and no true minimum.", "top_above_the_reactants_eV": {"rev-vdW-DF2": 0.21, "r²SCAN+rVV10": 0.21, "optB88-vdW": 0.2, "RPBE": 0.18, "range": "0.03 eV, 15% of their mean size (0.01 eV without RPBE)"}, "reaction_energy_eV": {"rev-vdW-DF2": 0.25, "r²SCAN+rVV10": 0.24, "optB88-vdW": 0.24, "RPBE": 0.16, "range": "0.09 eV, 40% of their mean size (0.01 eV without RPBE)", "signs": "agree"}, "rates": {"about": "By transition-state theory, at kT/h over the highest in free energy of the top and the two sides, with no tunnelling, diffusion or count of equivalent paths. Where two fragments meet, a constant is per site, and is to be multiplied by both coverages. The adsorbate's atoms vibrate harmonically on a rigid slab, with imaginary modes and those under 50 cm⁻¹ raised to that, which understates the entropy of what is loosely bound.", "°C": [200, 300, 400], "forward": {"rev-vdW-DF2_zero_point_change_to_the_top_eV": -0.01, "rev-vdW-DF2_prefactor_over_the_top_at_300_°C_per_s": "3.6e+12", "log10_rate_constant_per_s": {"rev-vdW-DF2": [10.4, 10.8, 11.1], "r²SCAN+rVV10": [10.4, 10.8, 11.0], "optB88-vdW": [10.5, 10.8, 11.1], "RPBE": [10.7, 11.0, 11.3], "range": [0.3, 0.2, 0.3], "range_without_RPBE": [0.1, 0.0, 0.1]}}, "backward": {"rev-vdW-DF2_zero_point_change_to_the_top_eV": 0.0, "rev-vdW-DF2_prefactor_over_the_top_at_300_°C_per_s": "1.3e+12", "log10_rate_constant_per_s": {"rev-vdW-DF2": [12.6, 12.5, 12.5], "r²SCAN+rVV10": [12.5, 12.4, 12.4], "optB88-vdW": [12.6, 12.5, 12.4], "RPBE": [11.9, 12.0, 12.0], "range": [0.7, 0.5, 0.5], "range_without_RPBE": [0.1, 0.1, 0.1]}}}, "in_rev-vdW-DF2": {"apart": {"AlClI*": "Al to 4 Al and 1 Ti; Cl to 1 Al; I to 1 Al", "AlCl*": "Al to 4 Al and 1 Ti", "I*": "I to 2 Al"}, "along_the_path": {"before": {"eV_against_the_top_on_the_structures_mesh": -0.2, "parting_Al1–I3_Å": 2.63, "bonded": "Al to 4 Al and 1 Ti; Cl to 1 Al; I to 1 Al"}, "top": {"eV_against_the_top_on_the_structures_mesh": 0.0, "parting_Al1–I3_Å": 3.3, "bonded": "Al to 4 Al and 1 Ti; I to 2 Al"}, "after": {"eV_against_the_top_on_the_structures_mesh": -0.01, "parting_Al1–I3_Å": 3.74, "bonded": "Al to 4 Al and 1 Ti; I to 2 Al"}}, "at_the_top": {"bonds_to_the_slab_Å": {"Al1–Ti(s)": [2.56], "Al1–Al(s)": [2.89, 2.9, 2.93, 2.95], "I3–Al(s)": [2.79, 2.98]}, "own_bonds_Å": {"Al1–Cl2": 2.13}, "bader_charge_e": -0.82, "bader_charges_e": {"Al1": 0.65, "Cl2": -0.81, "I3": -0.66}, "work_function_eV": {"clean": 4.3, "with_it": 4.68}, "d_band_centre_of_the_bonded_atoms_when_clean_eV": 1.23, "largest_move_of_a_slab_atom_Å": 0.08, "wavenumbers_cm-1": "27i 29 39 66 84 108 166 176 511", "structure_Å": "Al1 0.00 0.00 1.29; Cl2 -0.73 0.29 3.27; I3 2.47 -1.80 2.53; Ti(s) -0.03 0.00 -1.27; Al(s) 1.37 2.19 -0.01; Al(s) -1.43 -2.20 -0.02; Al(s) -1.42 2.21 -0.04; Al(s) 1.35 -2.21 0.01; Al(s) 4.07 -2.13 0.04"}}, "notes": ["In rev-vdW-DF2, r²SCAN+rVV10, optB88-vdW the top lies below the reactants or the products, so the barrier is only the rise to the higher of those."], "run_times": ["a search for a fragment's poses with the learned potential PET-MAD (87 atoms): 740 s on 16 vCPUs (Intel Xeon).", "a search for a step's saddles with the learned potential PET-MAD (87 atoms): 945 s on 16 vCPUs (Intel Xeon).", "rev-vdW-DF2 search for a saddle and its ends in our DFT code, with the learned potential PET-MAD choosing the steps (87 atoms): 317 s on 16 vCPUs (AMD EPYC).", "rev-vdW-DF2 relaxation of a slab in our DFT code (84 atoms): 22 s on 16 vCPUs (AMD EPYC).", "rev-vdW-DF2 single point on a slab in our DFT code, with a search for lower electronic states, 3 runs (84 to 87 atoms): 16 to 474 s each on 16 vCPUs (AMD EPYC, Intel Xeon).", "r²SCAN+rVV10 single point on a slab in our DFT code, with a search for lower electronic states, 2 runs (84 to 87 atoms): 87 to 222 s each on 16 vCPUs (AMD EPYC).", "optB88-vdW single point on a slab in our DFT code, with a search for lower electronic states, 2 runs (84 to 87 atoms): 23 to 33 s each on 16 vCPUs (AMD EPYC).", "RPBE single point on a slab in our DFT code, with a search for lower electronic states, 2 runs (84 to 87 atoms): 21 to 39 s each on 16 vCPUs (AMD EPYC, Intel Xeon).", "searches for saddles and their ends with a learned potential, and not DFT (87 atoms): 15 s on one shared H100.", "rev-vdW-DF2 force constants of an adsorbate by finite differences in our DFT code (87 atoms): 161 s on 16 vCPUs (AMD EPYC)."]}